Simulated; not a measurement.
{"formula": "BaTiRuO6", "space_group": "P312", "property": "band gap", "method": {"name": "HSE06, without phonons or spin–orbit coupling", "program": "dft", "known_error": "In our one test on a magnet of a 4d or 5d metal HSE06's gap was about 2 eV wider than the measured one, and in 44 magnetic insulators of 3d metals it missed by 0.7 eV on average."}, "notes": ["Whether the gap is direct is judged in the zone of the magnetic cell, which is twice as large as the crystal's primitive cell and folds its bands.", "The remaining notes are on the crystal's structure and ground state.", "r²SCAN can choose the wrong magnetic order, or give one to a crystal that really has none."], "caution": "Some of these results are doubtful; see the notes after them.", "structure": {"cell": {"a": 5.189, "c": 5.679}, "sites": [["Ba", "1a", 0, 0, 0], ["Ti", "1d", "1/3", "2/3", 0.5], ["Ru", "1f", "2/3", "1/3", 0.5], ["O", "6l", 0.4037, 0.0063, 0.6947]], "relaxed_in": "r²SCAN", "starting_structure": "a calculated one from the Alexandria database"}, "values": {"band_gap_eV": 1.6, "gap_type": "indirect, but nearly direct", "least_direct_gap_eV": 1.61}, "ground_state": {"method": "r²SCAN", "program": "dft", "energy_above_hull_meV_per_atom": 62, "band_gap_eV": 0.42, "magnetic_order": "antiferromagnetic", "kind_of_order_is_decided_in_this_method": false}, "notes_on_the_results": {"notes": ["HSE06 can hold up moments and open a false gap in a compound of a 4d or 5d metal that is really a metal, as many ruthenates and molybdates are.", "The remaining notes are on the crystal's structure and ground state.", "The magnetic order is undecided, since the lowest states are too close to rank with confidence.", "A distortion to a lower symmetry strains the crystal by up to 2.6% and shifts atoms by up to 0.06 Å, which is averaged out in the structure that is given.", "The ground state leaves out spin–orbit coupling, which is strong on Ru, and can change or remove the moments, and with them the order and any gap."]}, "run_times": {"this_property": ["HSE06 single point with band energies (18 atoms, 30 k-points, bands at 5 k-points, spin-polarised): 93 s on 16 vCPUs (AMD EPYC)."]}}